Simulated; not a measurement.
{"formula": "Ba3Si2B6O16", "space_group": "P-1", "property": "core-level binding energy in X-ray photoemission", "of": {"line": "B 1s"}, "method": {"name": "HSE06 without the valence electrons' spin–orbit coupling, with a core electron taken out of one atom in a supercell of 54 atoms, and the valence electrons relaxed (ΔSCF)", "program": "dft", "known_error": "In our tests without moments, this calculation in HSE06 missed 25 measured lines of B to Ti by 0.45 eV on average, mostly on the low side."}, "notes": ["The hole leaves the supercell charged. The DFT code adds 0.84 eV for its periodic images, with the electrons' permittivity of 2.8 to 2.9 that it gives in r²SCAN.", "Counted from the valence band's top, an energy tells as much of that top as of the atom's charge, and a spectrum that is counted from the Fermi level would lie higher.", "The sites of B are numbered as the structure lists them, and a value without a site is the mean over its atoms.", "The energies are the calculation's own, with no measured line to set their scale. In the supercell, the DFT code's search for a lower state of the electrons was off. Satellites, vibrations and surfaces are left out.", "The remaining notes are on the crystal's structure and ground state.", "The gap in r²SCAN is typically 20 to 30% too narrow, by our tests."], "values": {"binding_energy_from_the_valence_band_top_eV": 188.81, "binding_energy_from_the_valence_band_top_by_site_eV": {"B1": 189.18, "B2": 188.2, "B3": 189.06}, "counted_from": "the valence band's top"}, "structure": {"cell": {"a": 5.032, "b": 7.572, "c": 8.547, "alpha": 77.17, "beta": 77.73, "gamma": 87.36}, "sites": [["Ba", "1a", 0, 0, 0], ["Ba", "2i", 0.1211, 0.5798, 0.7341], ["Si", "2i", 0.2589, 0.1738, 0.5595], ["B", "2i", 0.3167, 0.7597, 0.296], ["B", "2i", 0.469, 0.3047, 0.9755], ["B", "2i", 0.4787, 0.0916, 0.253], ["O", "2i", 0.0287, 0.7267, 0.3888], ["O", "2i", 0.2003, 0.3242, 0.9943], ["O", "2i", 0.2786, 0.972, 0.6724], ["O", "2i", 0.2847, 0.1783, 0.3665], ["O", "2i", 0.3551, 0.6391, 0.1784], ["O", "2i", 0.3655, 0.9451, 0.2048], ["O", "2i", 0.4041, 0.7715, 0.8954], ["O", "2i", 0.4987, 0.7057, 0.4147]], "relaxed_in": "r²SCAN", "starting_structure": "a measured one from the Crystallography Open Database"}, "ground_state": {"method": "r²SCAN", "program": "dft", "energy_above_hull_meV_per_atom": 0, "magnetic_order": "none"}, "notes_on_the_results": {"notes": ["The same calculation in plain r²SCAN gives a mean of 190.09 eV. Part of that difference is the core's own, and alike in all of the element's crystals."]}, "run_times": {"this_property": ["HSE06 single point (27 atoms, 16 k-points): 21 s on 16 vCPUs (AMD EPYC).", "r²SCAN DFPT permittivity and Born charges with their ground state (27 atoms, 36 k-points, further k-points of its own for the field's response): 19 s on 16 vCPUs (AMD EPYC).", "pydefect, image-charge correction: 1 s on 4 vCPUs (Intel Xeon).", "HSE06 ΔSCF core-level binding energy from a ground state and a spin-polarised core-hole run, 3 runs (54 atoms, 8 k-points): 16 to 17 min each on 16 vCPUs (AMD EPYC), summing to 49 min.", "r²SCAN single point (27 atoms, 16 k-points): 14 s on 4 vCPUs (AMD EPYC).", "r²SCAN ΔSCF core-level binding energy from a ground state and a spin-polarised core-hole run, 3 runs (54 atoms, 8 k-points): 51 to 67 s each on 16 vCPUs (AMD EPYC), summing to 3.0 min.", "Together these used 14 vCPU-hours."]}}